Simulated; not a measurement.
{"material": "amorphous Hf₀.₉P₀.₁O₂.₀₅ on SiGe₃", "family": "amorphous insulators on silicon, germanium and other cubic channels", "design": {"channel": "SiGe3", "host": "Hf", "guest": "P", "share": 0.1, "nitrogen": 0}, "what": "one periodic stack of amorphous Hf₀.₉P₀.₁O₂.₀₅ and SiGe₃(001), with two interfaces", "formula": "Hf36Ge64O98P4Si24", "method": "A stack is periodic, with two abrupt interfaces on SiGe₃(001), and has no native oxide, interlayer, hydrogen or fixed charge. The insulator has just enough extra anions to take the electrons of the faces' cut bonds. The channel is an unstrained, ordered cell of eight atoms, and not a random alloy. The insulator was melted and quenched between the faces by the learned potential PET-MAD, with every mass set to 25 u, under restraints that keep the channel whole, its back bonds free of anions, the anions apart and the film unpolarised. Then r²SCAN relaxed it for up to about eight steps at one k-point, with the channel's inner planes held, and lined up the two sides by the potentials at their atoms. The insulator's edges are medians over 6 cells of the glass alone, which PET-MAD quenched and r²SCAN relaxed. They are from PBE0 with 1/ε∞ of exact exchange, in one snapshot of PET-MAD's zero-point and 300 K vibrations. The channel's edges are HSE06's at r²SCAN's lattice, with the valence edge raised as spin–orbit coupling raises r²SCAN's. The code is our DFT code, but for the channel's lattice and spin–orbit shift and the glass's ε∞, which are VASP's.", "check_against_measurements": {"summary": "This method failed its check, against internal photoemission from one group on 12 channels and photoemission from seven groups on silicon. Between channels, a change in the insulator's conduction edge over the channel's valence edge was 0.68 eV off (root mean square), where 0.5 was allowed and predicting no change gives 0.70. A change of insulator was 0.69 eV off for electrons, against 0.64, and 0.87 for holes, against 0.92. Without silica, both were about twice as far off as predicting no change. Against internal photoemission, the conduction edges of insulators other than silica lay 0.5 eV too low on silicon, on average, and 0.5 eV too high on germanium. Barriers for holes were 0.7 eV too high on average, and Al₂O₃'s and HfO₂'s on silicon 0.9 to 2.3 eV too high. Nine of the alloy channels weren't compared, SiGe among them. The channel's gap, which the barrier for electrons subtracts, is unchecked, as are the density, the permittivity and the bonds.", "properties": {}}, "caveats": ["The potential feels no long-range field, and it sets where the ions near the interface end up, and so the interface's dipole. Melting eight pairs again in r²SCAN moved their mean barriers by up to 0.7 eV, and the standard errors leave that out.", "A stack has a gap if r²SCAN gives it over 0.3 eV at its one k-point. The others are averaged in, and the mean is unsound if they are the majority.", "By our own rule, a cell is partly crystallised if its cations' strongest Bragg peak is over half a perfect crystal's. Glassy ones have 0.15 to 0.4 of it, and some lie between.", "The hybrid's gaps of these glasses can miss those of real films by about 2 eV either way. Silica's is 9.9 eV against a measured 8.9 (Afanas'ev and Stesmans, 2000)."], "this_stack": {"electron_barrier_ev": 2.71, "hole_barrier_ev": 2.871, "r2scan_gap_at_one_k_point_ev": 0.544}, "mean_of_all_stacks": {"electron_barrier_ev": 2.547, "hole_barrier_ev": 3.034, "percent_with_a_gap": 100.0}, "partly_crystallised": false, "strongest_bragg_peak_of_the_cations": 0.324, "mean_atom_of_the_channel_faces": {"bonds_to_insulator_anions": 1.938, "bonds_to_insulator_cations": 0.0, "bonds_along_the_face": 0.0, "share_with_under_four_bonds": 0.062}, "largest_force_left_ev_angstrom": 0.074, "quench_ps": 14.1, "structure_from_learned_potential": {"lattice_angstrom": [[11.229, 0.0, 0.0], [0.0, 11.229, 0.0], [0.0, 0.0, 31.584]], "sites_fractional": [["Ge", 0.9889, 0.9835, 0.4468], ["Ge", 0.2631, 0.2706, 0.4515], ["Ge", 0.9901, 0.4765, 0.4386], ["Ge", 0.2696, 0.7885, 0.4542], ["Ge", 0.4907, 0.9887, 0.4435], ["Ge", 0.7614, 0.2756, 0.4431], ["Ge", 0.4838, 0.4713, 0.4466], ["Ge", 0.7809, 0.7662, 0.4401], ["Ge", 0.37, 0.1296, 0.4031], ["Ge", 0.3656, 0.624, 0.4076], ["Ge", 0.8724, 0.1239, 0.4029], ["Ge", 0.8795, 0.62, 0.3963], ["Si", 0.1354, 0.3703, 0.3989], ["Si", 0.133, 0.8817, 0.4023], ["Si", 0.6273, 0.3817, 0.3976], ["Si", 0.636, 0.8839, 0.4002], ["Si", 0.2509, 0.0034, 0.3571], ["Si", 0.2508, 0.5016, 0.3575], ["Si", 0.7531, 0.0033, 0.356], ["Si", 0.7482, 0.5018, 0.3542], ["Ge", 0.0025, 0.2473, 0.3574], ["Ge", 0.0087, 0.755, 0.3569], ["Ge", 0.5008, 0.2503, 0.3571], ["Ge", 0.5021, 0.7491, 0.3601], ["Ge", 0.1264, 0.1236, 0.3111], ["Ge", 0.3736, 0.3764, 0.3111], ["Ge", 0.1264, 0.6236, 0.3111], ["Ge", 0.3736, 0.8764, 0.3111], ["Ge", 0.6264, 0.1236, 0.3111], ["Ge", 0.8736, 0.3764, 0.3111], ["Ge", 0.6264, 0.6236, 0.3111], ["Ge", 0.8736, 0.8764, 0.3111], ["Ge", 0.0014, 0.9986, 0.2657], ["Ge", 0.2486, 0.2514, 0.2657], ["Ge", 0.0014, 0.4986, 0.2657], ["Ge", 0.2486, 0.7514, 0.2657], ["Ge", 0.5014, 0.9986, 0.2657], ["Ge", 0.7486, 0.2514, 0.2657], ["Ge", 0.5014, 0.4986, 0.2657], ["Ge", 0.7486, 0.7514, 0.2657], ["Ge", 0.3736, 0.1236, 0.2212], ["Ge", 0.3736, 0.6236, 0.2212], ["Ge", 0.8736, 0.1236, 0.2212], ["Ge", 0.8736, 0.6236, 0.2212], ["Si", 0.1264, 0.3764, 0.2212], ["Si", 0.1264, 0.8764, 0.2212], ["Si", 0.6264, 0.3764, 0.2212], ["Si", 0.6264, 0.8764, 0.2212], ["Si", 0.2486, 0.9986, 0.1778], ["Si", 0.2486, 0.4986, 0.1778], ["Si", 0.7486, 0.9986, 0.1778], ["Si", 0.7486, 0.4986, 0.1778], ["Ge", 0.0014, 0.2514, 0.1778], ["Ge", 0.0014, 0.7514, 0.1778], ["Ge", 0.5014, 0.2514, 0.1778], ["Ge", 0.5014, 0.7514, 0.1778], ["Ge", 0.1264, 0.1236, 0.1333], ["Ge", 0.3736, 0.3764, 0.1333], ["Ge", 0.1264, 0.6236, 0.1333], ["Ge", 0.3736, 0.8764, 0.1333], ["Ge", 0.6264, 0.1236, 0.1333], ["Ge", 0.8736, 0.3764, 0.1333], ["Ge", 0.6264, 0.6236, 0.1333], ["Ge", 0.8736, 0.8764, 0.1333], ["Ge", 0.0058, 0.9995, 0.0893], ["Ge", 0.2545, 0.2446, 0.0891], ["Ge", 0.0035, 0.5, 0.0856], ["Ge", 0.251, 0.7475, 0.087], ["Ge", 0.5079, 0.9999, 0.0887], ["Ge", 0.7468, 0.2549, 0.0859], ["Ge", 0.5051, 0.5026, 0.0858], ["Ge", 0.7545, 0.7417, 0.0868], ["Ge", 0.3891, 0.1307, 0.044], ["Ge", 0.378, 0.6259, 0.0403], ["Ge", 0.8825, 0.1255, 0.0458], ["Ge", 0.8794, 0.6225, 0.0369], ["Si", 0.1393, 0.3716, 0.0462], ["Si", 0.1334, 0.8831, 0.0454], ["Si", 0.6405, 0.394, 0.0391], ["Si", 0.6365, 0.8777, 0.0471], ["Si", 0.2779, 0.989, 0.0055], ["Si", 0.2709, 0.4751, 0.0014], ["Si", 0.7801, 0.9788, 0.0063], ["Si", 0.7869, 0.4806, 0.9867], ["Ge", 0.9977, 0.2653, 0.0011], ["Ge", 0.9937, 0.7796, 0.9988], ["Ge", 0.4935, 0.2857, 0.9978], ["Ge", 0.4889, 0.786, 0.0015], ["O", 0.4167, 0.8762, 0.8769], ["O", 0.4832, 0.5201, 0.7619], ["O", 0.8061, 0.1235, 0.6608], ["O", 0.4478, 0.4396, 0.6875], ["P", 0.6417, 0.2908, 0.8372], ["O", 0.5666, 0.5238, 0.4928], ["Hf", 0.0569, 0.5483, 0.7181], ["Hf", 0.5877, 0.8782, 0.7684], ["O", 0.8239, 0.1905, 0.902], ["Hf", 0.3499, 0.088, 0.7412], ["Hf", 0.0849, 0.9954, 0.7652], ["O", 0.4576, 0.0152, 0.7897], ["Hf", 0.8436, 0.1754, 0.5989], ["O", 0.9044, 0.8458, 0.4646], ["O", 0.1438, 0.9019, 0.8162], ["O", 0.3802, 0.3692, 0.4696], ["O", 0.9887, 0.373, 0.696], ["O", 0.3528, 0.5968, 0.9267], ["O", 0.5583, 0.763, 0.9532], ["O", 0.5076, 0.0257, 0.497], ["O", 0.8821, 0.3719, 0.9875], ["O", 0.7043, 0.06, 0.9743], ["O", 0.7466, 0.7469, 0.8772], ["O", 0.1117, 0.6293, 0.7761], ["Hf", 0.5718, 0.7994, 0.8925], ["O", 0.5928, 0.959, 0.6316], ["O", 0.9772, 0.1513, 0.8135], ["Hf", 0.1781, 0.6289, 0.9207], ["O", 0.8927, 0.4439, 0.865], ["O", 0.0376, 0.5198, 0.4891], ["Hf", 0.82, 0.2918, 0.6913], ["P", 0.6695, 0.5926, 0.5148], ["O", 0.916, 0.9454, 0.7812], ["Hf", 0.1647, 0.0733, 0.6414], ["O", 0.4407, 0.7804, 0.74], ["O", 0.8841, 0.64, 0.8226], ["O", 0.7115, 0.6968, 0.4853], ["O", 0.745, 0.7633, 0.7666], ["O", 0.9476, 0.4668, 0.7687], ["O", 0.0766, 0.2247, 0.9024], ["O", 0.9052, 0.248, 0.5413], ["O", 0.1312, 0.7351, 0.8667], ["Hf", 0.6498, 0.0579, 0.6838], ["Hf", 0.946, 0.2692, 0.8634], ["O", 0.0898, 0.3486, 0.561], ["O", 0.6048, 0.986, 0.8979], ["Hf", 0.6252, 0.8055, 0.5898], ["O", 0.8712, 0.8876, 0.6945], ["O", 0.941, 0.7738, 0.5586], ["O", 0.0566, 0.0111, 0.692], ["O", 0.7461, 0.7419, 0.6294], ["Hf", 0.4666, 0.0279, 0.8542], ["O", 0.8911, 0.6346, 0.7142], ["Hf", 0.4665, 0.4755, 0.9099], ["O", 0.6321, 0.2404, 0.694], ["O", 0.409, 0.4598, 0.8549], ["O", 0.7072, 0.9601, 0.8191], ["O", 0.6831, 0.1585, 0.5777], ["Hf", 0.7535, 0.5588, 0.8718], ["P", 0.0046, 0.8799, 0.6892], ["O", 0.7361, 0.406, 0.7343], ["O", 0.1906, 0.7333, 0.586], ["O", 0.1688, 0.1536, 0.76], ["O", 0.2147, 0.3839, 0.6416], ["O", 0.6493, 0.3858, 0.8722], ["Hf", 0.2747, 0.8745, 0.5682], ["Hf", 0.2536, 0.7468, 0.7606], ["Hf", 0.4448, 0.886, 0.6561], ["Hf", 0.1964, 0.1053, 0.9092], ["O", 0.4897, 0.7167, 0.653], ["O", 0.2784, 0.9297, 0.6394], ["O", 0.1833, 0.2145, 0.4946], ["Hf", 0.0787, 0.1675, 0.5446], ["O", 0.8592, 0.3372, 0.6296], ["O", 0.0512, 0.1968, 0.6185], ["O", 0.8825, 0.3706, 0.4626], ["O", 0.5513, 0.269, 0.9452], ["O", 0.2509, 0.9357, 0.7471], ["Hf", 0.459, 0.6216, 0.7052], ["O", 0.3796, 0.3955, 0.9772], ["O", 0.8769, 0.8875, 0.9858], ["O", 0.0605, 0.5706, 0.6547], ["O", 0.1942, 0.0456, 0.5757], ["O", 0.1762, 0.4022, 0.7365], ["O", 0.3314, 0.68, 0.8095], ["Hf", 0.7525, 0.7445, 0.6908], ["Hf", 0.9418, 0.4276, 0.5311], ["Hf", 0.8117, 0.0896, 0.7877], ["O", 0.1418, 0.9458, 0.8934], ["O", 0.7716, 0.5102, 0.5256], ["O", 0.7456, 0.5241, 0.9408], ["Hf", 0.785, 0.5648, 0.7626], ["O", 0.0729, 0.3566, 0.8208], ["O", 0.569, 0.317, 0.7984], ["P", 0.0917, 0.8621, 0.8596], ["O", 0.7681, 0.2506, 0.8225], ["O", 0.7907, 0.0327, 0.4903], ["O", 0.585, 0.182, 0.8599], ["O", 0.371, 0.8904, 0.9876], ["Hf", 0.0457, 0.3958, 0.6247], ["O", 0.9714, 0.5261, 0.5831], ["O", 0.5582, 0.7709, 0.8209], ["O", 0.9405, 0.0376, 0.575], ["O", 0.6166, 0.6541, 0.5535], ["O", 0.6474, 0.6132, 0.714], ["O", 0.0294, 0.0189, 0.4998], ["O", 0.2722, 0.6319, 0.7129], ["O", 0.4089, 0.854, 0.4415], ["O", 0.2196, 0.0742, 0.9697], ["Hf", 0.8854, 0.9213, 0.5317], ["O", 0.3409, 0.1296, 0.877], ["Hf", 0.6692, 0.142, 0.9209], ["O", 0.463, 0.0305, 0.6978], ["Hf", 0.0312, 0.69, 0.6026], ["O", 0.4424, 0.8508, 0.5861], ["O", 0.1201, 0.5143, 0.8817], ["O", 0.0647, 0.7399, 0.9522], ["Hf", 0.5542, 0.3636, 0.7352], ["O", 0.1645, 0.5217, 0.9724], ["O", 0.6747, 0.5486, 0.8136], ["O", 0.9574, 0.8745, 0.8605], ["O", 0.0382, 0.8289, 0.6466], ["O", 0.2652, 0.1652, 0.6808], ["Hf", 0.0379, 0.5353, 0.8265], ["Hf", 0.4826, 0.5964, 0.819], ["O", 0.6292, 0.8716, 0.7037], ["Hf", 0.043, 0.2928, 0.7628], ["O", 0.6809, 0.0499, 0.7467], ["Hf", 0.657, 0.0967, 0.5198], ["O", 0.2566, 0.8324, 0.5073], ["O", 0.7115, 0.9123, 0.5528], ["O", 0.5656, 0.6071, 0.8852], ["O", 0.667, 0.2457, 0.4855], ["Hf", 0.8212, 0.8173, 0.8227], ["O", 0.8945, 0.1954, 0.7403], ["Hf", 0.2934, 0.346, 0.6936], ["O", 0.4061, 0.2579, 0.7401], ["O", 0.0652, 0.8213, 0.7278]]}, "structure_after_r2scan": {"lattice_angstrom": [[11.229, 0.0, 0.0], [0.0, 11.229, 0.0], [0.0, 0.0, 31.584]], "sites_fractional": [["Ge", 0.9803, 0.9787, 0.4442], ["Ge", 0.2535, 0.2676, 0.4497], ["Ge", 0.983, 0.4747, 0.4376], ["Ge", 0.2652, 0.785, 0.4506], ["Ge", 0.4822, 0.984, 0.4407], ["Ge", 0.7549, 0.2715, 0.44], ["Ge", 0.4748, 0.4664, 0.4433], ["Ge", 0.7724, 0.7639, 0.4371], ["Ge", 0.3635, 0.1274, 0.4023], ["Ge", 0.3609, 0.62, 0.4058], ["Ge", 0.8668, 0.1201, 0.4019], ["Ge", 0.8734, 0.6174, 0.3957], ["Si", 0.1293, 0.371, 0.3983], ["Si", 0.1285, 0.8807, 0.4014], ["Si", 0.6223, 0.3796, 0.3961], ["Si", 0.6317, 0.8837, 0.3988], ["Si", 0.2479, 0.001, 0.356], ["Si", 0.2474, 0.4991, 0.3562], ["Si", 0.7504, 0.0008, 0.3545], ["Si", 0.7449, 0.4989, 0.3531], ["Ge", 0.9994, 0.2452, 0.3567], ["Ge", 0.0056, 0.7523, 0.3563], ["Ge", 0.497, 0.2472, 0.3561], ["Ge", 0.4991, 0.747, 0.3594], ["Ge", 0.1264, 0.1236, 0.3111], ["Ge", 0.3736, 0.3764, 0.3111], ["Ge", 0.1264, 0.6236, 0.3111], ["Ge", 0.3736, 0.8764, 0.3111], ["Ge", 0.6264, 0.1236, 0.3111], ["Ge", 0.8736, 0.3764, 0.3111], ["Ge", 0.6264, 0.6236, 0.3111], ["Ge", 0.8736, 0.8764, 0.3111], ["Ge", 0.0014, 0.9986, 0.2657], ["Ge", 0.2486, 0.2514, 0.2657], ["Ge", 0.0014, 0.4986, 0.2657], ["Ge", 0.2486, 0.7514, 0.2657], ["Ge", 0.5014, 0.9986, 0.2657], ["Ge", 0.7486, 0.2514, 0.2657], ["Ge", 0.5014, 0.4986, 0.2657], ["Ge", 0.7486, 0.7514, 0.2657], ["Ge", 0.3736, 0.1236, 0.2212], ["Ge", 0.3736, 0.6236, 0.2212], ["Ge", 0.8736, 0.1236, 0.2212], ["Ge", 0.8736, 0.6236, 0.2212], ["Si", 0.1264, 0.3764, 0.2212], ["Si", 0.1264, 0.8764, 0.2212], ["Si", 0.6264, 0.3764, 0.2212], ["Si", 0.6264, 0.8764, 0.2212], ["Si", 0.2486, 0.9986, 0.1778], ["Si", 0.2486, 0.4986, 0.1778], ["Si", 0.7486, 0.9986, 0.1778], ["Si", 0.7486, 0.4986, 0.1778], ["Ge", 0.0014, 0.2514, 0.1778], ["Ge", 0.0014, 0.7514, 0.1778], ["Ge", 0.5014, 0.2514, 0.1778], ["Ge", 0.5014, 0.7514, 0.1778], ["Ge", 0.1264, 0.1236, 0.1333], ["Ge", 0.3736, 0.3764, 0.1333], ["Ge", 0.1264, 0.6236, 0.1333], ["Ge", 0.3736, 0.8764, 0.1333], ["Ge", 0.6264, 0.1236, 0.1333], ["Ge", 0.8736, 0.3764, 0.1333], ["Ge", 0.6264, 0.6236, 0.1333], ["Ge", 0.8736, 0.8764, 0.1333], ["Ge", 0.0037, 0.0016, 0.0897], ["Ge", 0.2519, 0.2447, 0.0889], ["Ge", 0.9967, 0.5034, 0.0856], ["Ge", 0.2485, 0.7485, 0.0872], ["Ge", 0.5022, 0.0031, 0.0878], ["Ge", 0.7429, 0.258, 0.0864], ["Ge", 0.5012, 0.5042, 0.0855], ["Ge", 0.75, 0.7428, 0.0867], ["Ge", 0.3747, 0.1246, 0.0408], ["Ge", 0.3701, 0.6245, 0.0391], ["Ge", 0.8703, 0.1188, 0.0462], ["Ge", 0.8687, 0.6203, 0.0353], ["Si", 0.1374, 0.3767, 0.047], ["Si", 0.1259, 0.8802, 0.0458], ["Si", 0.6301, 0.3888, 0.038], ["Si", 0.6259, 0.8739, 0.0467], ["Si", 0.2641, 0.9793, 0.0022], ["Si", 0.2602, 0.4778, 0.9988], ["Si", 0.7669, 0.9737, 0.0056], ["Si", 0.7709, 0.4754, 0.9864], ["Ge", 0.9767, 0.2781, 0.0106], ["Ge", 0.9842, 0.7795, 0.0008], ["Ge", 0.4804, 0.2807, 0.9979], ["Ge", 0.4805, 0.7816, 0.0], ["O", 0.4004, 0.8674, 0.8745], ["O", 0.4535, 0.5019, 0.7618], ["O", 0.7804, 0.1123, 0.6581], ["O", 0.4189, 0.423, 0.6873], ["P", 0.614, 0.2802, 0.8365], ["O", 0.5499, 0.5292, 0.4888], ["Hf", 0.0293, 0.5348, 0.7156], ["Hf", 0.5624, 0.8585, 0.7684], ["O", 0.8032, 0.1748, 0.8998], ["Hf", 0.3272, 0.0697, 0.7386], ["Hf", 0.0651, 0.9729, 0.759], ["O", 0.4336, 0.9997, 0.7881], ["Hf", 0.8235, 0.1639, 0.5967], ["O", 0.8993, 0.8391, 0.4613], ["O", 0.1333, 0.8666, 0.8087], ["O", 0.3745, 0.3627, 0.4668], ["O", 0.9596, 0.3639, 0.692], ["O", 0.3401, 0.5895, 0.9275], ["O", 0.5476, 0.7559, 0.9514], ["O", 0.4931, 0.0255, 0.494], ["O", 0.8747, 0.3707, 0.9837], ["O", 0.6914, 0.0549, 0.9736], ["O", 0.7281, 0.7359, 0.8737], ["O", 0.0783, 0.6182, 0.7741], ["Hf", 0.5543, 0.7898, 0.8899], ["O", 0.5741, 0.9445, 0.63], ["O", 0.946, 0.1538, 0.8131], ["Hf", 0.1684, 0.6385, 0.9207], ["O", 0.87, 0.4332, 0.8644], ["O", 0.0246, 0.5154, 0.4889], ["Hf", 0.7933, 0.2786, 0.6893], ["P", 0.6556, 0.5934, 0.5106], ["O", 0.9015, 0.9367, 0.7844], ["Hf", 0.1382, 0.0591, 0.6382], ["O", 0.4143, 0.757, 0.7438], ["O", 0.8483, 0.6179, 0.8173], ["O", 0.6968, 0.7, 0.482], ["O", 0.7209, 0.751, 0.7651], ["O", 0.9187, 0.4467, 0.7661], ["O", 0.0583, 0.2299, 0.904], ["O", 0.8869, 0.2379, 0.538], ["O", 0.1773, 0.7882, 0.8816], ["Hf", 0.6284, 0.0406, 0.6834], ["Hf", 0.9246, 0.2616, 0.8642], ["O", 0.0693, 0.3422, 0.5588], ["O", 0.5843, 0.977, 0.8968], ["Hf", 0.6082, 0.8039, 0.5861], ["O", 0.8345, 0.8795, 0.6916], ["O", 0.911, 0.7625, 0.5551], ["O", 0.0246, 0.9996, 0.6885], ["O", 0.717, 0.73, 0.6277], ["Hf", 0.4432, 0.0197, 0.8527], ["O", 0.8603, 0.6194, 0.7122], ["Hf", 0.4517, 0.4645, 0.9112], ["O", 0.6056, 0.2207, 0.694], ["O", 0.3879, 0.4436, 0.8572], ["O", 0.6896, 0.9424, 0.8188], ["O", 0.665, 0.1519, 0.5741], ["Hf", 0.729, 0.5479, 0.869], ["P", 0.9676, 0.8704, 0.6848], ["O", 0.7054, 0.3911, 0.7314], ["O", 0.1608, 0.7282, 0.5815], ["O", 0.1406, 0.1327, 0.7579], ["O", 0.1856, 0.3748, 0.6414], ["O", 0.6256, 0.3745, 0.8716], ["Hf", 0.2538, 0.8653, 0.5653], ["Hf", 0.2292, 0.7293, 0.7629], ["Hf", 0.4203, 0.8726, 0.6525], ["Hf", 0.1651, 0.0971, 0.9053], ["O", 0.4489, 0.702, 0.6538], ["O", 0.2534, 0.9173, 0.6354], ["O", 0.1703, 0.2115, 0.4922], ["Hf", 0.0616, 0.1619, 0.542], ["O", 0.8336, 0.3248, 0.6268], ["O", 0.0295, 0.1868, 0.6152], ["O", 0.8778, 0.363, 0.4596], ["O", 0.5331, 0.2599, 0.9449], ["O", 0.2279, 0.9158, 0.7402], ["Hf", 0.4256, 0.6049, 0.7056], ["O", 0.3679, 0.3925, 0.9768], ["O", 0.8686, 0.8875, 0.9858], ["O", 0.0325, 0.5646, 0.6524], ["O", 0.1741, 0.036, 0.5724], ["O", 0.1454, 0.3847, 0.7349], ["O", 0.3002, 0.6556, 0.8115], ["Hf", 0.7206, 0.7283, 0.6892], ["Hf", 0.9239, 0.4185, 0.5283], ["Hf", 0.7873, 0.078, 0.7878], ["O", 0.0715, 0.981, 0.8724], ["O", 0.7571, 0.5081, 0.5188], ["O", 0.7245, 0.513, 0.9404], ["Hf", 0.7554, 0.5474, 0.7603], ["O", 0.054, 0.3486, 0.8208], ["O", 0.5379, 0.3036, 0.7983], ["P", 0.0871, 0.8529, 0.8554], ["O", 0.7381, 0.2397, 0.8207], ["O", 0.7737, 0.0199, 0.4851], ["O", 0.5586, 0.1723, 0.8602], ["O", 0.3606, 0.8828, 0.9854], ["Hf", 0.0179, 0.3882, 0.6234], ["O", 0.9449, 0.5167, 0.5809], ["O", 0.5324, 0.7523, 0.8202], ["O", 0.9215, 0.0272, 0.5719], ["O", 0.6052, 0.652, 0.5499], ["O", 0.6165, 0.5996, 0.7131], ["O", 0.0144, 0.0152, 0.4974], ["O", 0.2411, 0.6146, 0.7138], ["O", 0.4081, 0.8452, 0.4409], ["O", 0.1976, 0.0484, 0.9639], ["Hf", 0.8683, 0.9137, 0.5278], ["O", 0.3106, 0.1156, 0.8736], ["Hf", 0.6487, 0.1307, 0.9199], ["O", 0.4388, 0.0175, 0.6946], ["Hf", 0.0032, 0.6811, 0.5991], ["O", 0.4226, 0.8395, 0.5837], ["O", 0.0889, 0.555, 0.8766], ["O", 0.0558, 0.7423, 0.9542], ["Hf", 0.5242, 0.346, 0.7344], ["O", 0.1516, 0.5173, 0.9695], ["O", 0.6452, 0.5297, 0.8117], ["O", 0.9657, 0.7945, 0.8537], ["O", 0.9985, 0.8241, 0.6413], ["O", 0.2371, 0.1495, 0.678], ["Hf", 0.007, 0.5225, 0.8234], ["Hf", 0.4556, 0.5778, 0.819], ["O", 0.5947, 0.853, 0.7027], ["Hf", 0.015, 0.2784, 0.7637], ["O", 0.6615, 0.0291, 0.746], ["Hf", 0.6444, 0.0916, 0.516], ["O", 0.2448, 0.8237, 0.504], ["O", 0.6948, 0.9109, 0.5496], ["O", 0.5462, 0.5963, 0.8841], ["O", 0.6584, 0.2399, 0.4815], ["Hf", 0.8076, 0.801, 0.8194], ["O", 0.8669, 0.1827, 0.7387], ["Hf", 0.2638, 0.3291, 0.6925], ["O", 0.3767, 0.2402, 0.7388], ["O", 0.029, 0.8077, 0.7221]]}, "definitions": "The barrier for holes is the channel's valence edge less the insulator's, and that for electrons is the insulator's conduction edge less the channel's. By our own rule, the glass's valence edge passes over one filled level for every 20 anions, which in oxides usually puts it 0.2 to 0.7 eV under the highest, and with nitrogen can put it further. Its conduction edge passes over up to as many empty levels that are spread over fewer than ten atoms.", "run_times": ["r²SCAN and HSE06 on the channel's crystal in our DFT code (8 atoms): 227 s on 16 vCPUs (AMD EPYC).", "melt, quench and vibrations of the glass with PET-MAD, 6 runs (110 atoms): 2,249 to 2,726 s each on 4 vCPUs (AMD EPYC).", "r²SCAN relaxation of the glass in our DFT code, 6 runs (110 atoms): 255 to 842 s each on 16 vCPUs (AMD EPYC).", "levels of the glass in our DFT code, once with HSE06 and twice with dielectric-dependent PBE0, 6 runs (110 atoms): 584 to 987 s each on 16 vCPUs (AMD EPYC, Intel Xeon).", "melt and quench of the insulator on the channel with PET-MAD, 10 runs (226 atoms): 733 to 3,907 s each on 16 vCPUs (AMD EPYC, Intel Xeon).", "r²SCAN relaxation of the stack in our DFT code, 10 runs (226 atoms): 285 to 1,036 s each on 16 vCPUs (AMD EPYC, Intel Xeon)."]}